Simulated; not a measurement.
{"formula": "Ti5Ta2Nb4", "space_group": "C2/m", "property": "magnetic moments under pressure", "method": {"name": "r²SCAN, from cells of slightly less and more volume with the shape and atoms relaxed, at 0 K", "program": "dft", "known_error": "In our tests of r²SCAN on three strongly magnetic metals, the net moment's fall with pressure was within 12% of the measured one in two of them, but three times too small in YFe₂, and in 29 crystals whose d ln m/d ln V was 1 or more, another meta-GGA found no magnetic order in half, and typically differed by a factor of two in the rest."}, "notes": ["The values leave out spin–orbit coupling."], "caution": "The crystal's structure or ground state is in some doubt; see the notes after the results.", "structure": {"cell": {"a": 16.776, "b": 3.323, "c": 7.218, "beta": 104.04}, "sites": [["Ti", "2a", 0, 0, 0], ["Ti", "4i", 0.1799, 0, 0.9214], ["Ti", "4i", 0.2735, 0, 0.3624], ["Ta", "4i", 0.0906, 0, 0.4539], ["Nb", "4i", 0.3633, 0, 0.8074], ["Nb", "4i", 0.4518, 0, 0.2743]], "relaxed_in": "r²SCAN", "starting_structure": "a calculated one from the Alexandria database"}, "values": {"log_moment_slope_with_log_volume": 6.14, "hydrostatic_bulk_modulus_GPa": 132}, "ground_state": {"method": "r²SCAN", "program": "dft", "energy_above_hull_meV_per_atom": 65, "magnetic_order": "antiferromagnetic"}, "notes_on_the_results": {"notes": ["With 2% less and more volume (steps of 0.02 in ln V), and the shape and atoms relaxed, in the same magnetic order, the pressure changes by +2.73 and −2.54 GPa, which is a bulk modulus of 132 GPa. Each 1% of volume changes a by 0.34%, b by 0.32% and c by 0.35%, and the angles too.", "The integral of the spin density's size, which is 0.48 μB per atom, changes by −12.51% when squeezed and by +12.03% when stretched, so d ln m/d ln V is 6.14.", "The remaining notes are on the crystal's structure and ground state.", "Only some starts reach its moments, and DFT often gives such a metal moments that the real one lacks, so this one's may not be real.", "In its magnetic order, a distortion strains the crystal by up to 0.6% and shifts atoms by up to 0.02 Å, which is averaged out in the structure that is given."]}, "run_times": {"this_property": ["r²SCAN relaxation in a fixed cell, 11 runs (22 atoms, 252 k-points, spin-polarised): from 67 s (2 steps) to 5.0 min (3 steps) on 16 vCPUs, summing to 40 min."]}}